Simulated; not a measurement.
{"formula": "BeAs2", "space_group": "C2/c", "property": "barrier to an atom's migration", "of": {"atom": "Be", "mechanism": "vacancy", "path": "the easiest"}, "method": {"name": "r²SCAN in a supercell, on paths from nudged elastic bands in the learned potential PET-MAD", "program": "The DFT code, with UPET 0.3.1 and ASE 3.30 for the paths", "known_error": ""}, "notes": ["The barrier is the least energy, above the lowest form of one isolated vacancy, at which the hops that were found join into an endless path. The energy to make the vacancy, its binding to other defects, and zero-point motion are left out.", "The supercell has 48 atoms and repeats every 9.9 Å, with the crystal's lattice held. The supercell is neutral, but its vacancy may pass charge to the crystal's bands, and a real one may be charged.", "The potential's own figures and the size corrections come from structures that the learned potential PET-MAD relaxed and DFT didn't. The potential was trained on r²SCAN.", "Each energy has its own size correction, for the strain between the defect and its periodic copies, which the potential finds in a cell of 288 atoms.", "For such a defect a potential can be much farther from DFT than for a simple ion in a salt.", "An element's sites are numbered in the order in which the structure lists them.", "The search follows a limited number of forms and hops, and can miss a lower path.", "Fixed settings of the search for hops, unless a run says otherwise: BFGS relaxes the defect's forms to 0.015 eV/Å or for 150 steps, whichever comes first. Each hop is first relaxed halfway along, in up to 5 of the roomiest ways past the atoms in between. Only hops that may bear on a barrier, and a few more, get a band, by one of those ways. Another way gets one only if its middle lies below that band's top, so a lower way can be missed. A band starts with 5 to 9 images between its ends, and has springs of 1 eV/Å² and the improved tangent. FIRE moves it to 0.3 eV/Å or for 25 steps, and then, with its top image climbing and looser limits for the others, to 0.04 eV/Å or for 80 steps. A band that passes a resting place is split there. A top image that hasn't settled is then moved on its own, by BFGS. A hop is given up if its ends relax to other places, if over 0.12 eV/Å is left on its top image, or if an atom jumps over 2.2 Å between images. In a larger cell BFGS relaxes each form and saddle to 0.01 eV/Å or for 110 steps, with a saddle kept from moving along its unstable mode, or along its band if none is found. It counts as lost there if its fastest atom's distance to one of its 4 nearest neighbours changes by over 0.3 Å. Any band still running 120 minutes into the search is stopped, and so is any relaxation at 180 minutes.", "Fixed settings of the denser bands in PET-MAD: up to 12 hops that still have no saddle, and may decide the easiest path or the barrier that was asked for, get such bands from two starts, and keep the lower. Those have 7 to 35 images between their ends, whatever number the run has set, and springs of 5 eV/Å². FIRE moves them whole for up to 250 steps, and only then do their top images climb, by BFGS. They are given up 220 minutes into the search, and in this potential the search's other two limits on time are 180 minutes longer than usual.", "Fixed settings of DFT's correction of a hop: it takes up to 10 quasi-Newton steps, which start from the potential's force constants and move no atom over 0.2 Å. They end once the next is predicted to change the energy by under 0.02 eV, or 0.06 after the last that is allowed, and that change is added. A saddle whose first forces reach 0.15 eV/Å (rms) is also tested by a step off it, if any step is left."], "caution": "Some of these results are doubtful; see the notes after them.", "structure": {"cell": {"a": 10.694, "b": 10.692, "c": 8.369, "beta": 108.61}, "sites": [["Be", "8f", 0.0826, 0.1862, 0.0755], ["Be", "8f", 0.17, 0.4389, 0.4242], ["As", "4e", 0, 0.0746, 0.25], ["As", "4e", 0, 0.5503, 0.25], ["As", "8f", 0.0798, 0.3125, 0.5705], ["As", "8f", 0.1691, 0.0627, 0.9273], ["As", "8f", 0.2381, 0.3122, 0.2504]], "relaxed_in": "r²SCAN", "starting_structure": "a guess, made by putting other elements into another crystal's structure, and relaxing or resizing it with learned potentials"}, "values": {"barrier_eV": 1.92, "path_crosses_the_crystal": "along ⟨110⟩, or along a like direction in a separate row", "hops_calculated_in_DFT": [{"between": "Be1 and Be2", "length_Å": 3.74, "direction": "along ⟨110⟩", "saddle_above_the_lowest_form_eV": 1.41}, {"between": "Be1 and Be2", "length_Å": 3.82, "direction": "along ⟨110⟩", "saddle_above_the_lowest_form_eV": 1.92}, {"between": "Be1 and Be1", "length_Å": 3.87, "direction": "along [1 0 −2]", "saddle_above_the_lowest_form_eV": 2.16}, {"between": "Be1 and Be2", "length_Å": 3.87, "saddle_above_the_lowest_form_eV": 2.26}, {"between": "Be2 and Be2", "length_Å": 3.87, "direction": "along [101]", "saddle_above_the_lowest_form_eV": 2.3}], "energy_above_the_lowest_form_eV": {"Be1": 0.0, "Be2": 0.15}, "neighbours_of_the_moving_atom": {"at_the_limiting_saddle": "5 As at 2.23 to 2.61 Å and 2 Be at 2.71 to 2.78 Å", "nearest_other_atom_there": "As at 3.08 Å", "nearest_As_there_had_they_not_moved": "2.03 to 2.68 Å", "nearest_As_when_it_is_on_its_lattice_site": "4 at 2.21 to 2.27 Å"}, "size_correction_in_the_barrier_eV": -0.06, "by_the_learned_potential_alone": {"barrier_eV": 2.22, "energies_along_the_limiting_hop_without_size_correction_eV": [0.0, 0.45, 1.32, 1.98, 2.28, 2.07, 1.62, 0.64, 0.06], "limiting_hop_bows_by_Å": 0.9}}, "ground_state": {"method": "r²SCAN", "program": "dft", "energy_above_hull_meV_per_atom": 0, "magnetic_order": "none"}, "notes_on_the_results": {"notes": ["As the potential relaxes it, without DFT, the vacancy is lowest at Be1. It is 0.08 eV higher at Be2.", "With the vacancy at rest the supercell has an empty level that is no higher than the top of the crystal's valence band, so the vacancy itself is probably charged.", "The supercell's net moment is 0.6 μB with the vacancy at rest, and 0.0 at the saddle. Each was started from one pattern of spins, and other states of the spins or orbitals, which weren't searched, could shift the barrier.", "On the potential's vacancy and saddle, r²SCAN found forces of 0.13 eV/Å (rms). Relaxing them in r²SCAN moved atoms by up to 0.09 Å. That took 1 step for the vacancy and 1 step for the saddle.", "Of 18 candidate hops, the potential has a finished band for each. With no correction for the cell's size, it has the limiting hop's top at 2.28 eV. The lowest hops that this calculation left to the potential are one from Be1 to Be2, of 4.39 Å, with its top at 2.41 eV; one from Be1 to Be1, of 5.16 Å in the ac plane, at 2.42 eV; one from Be2 to Be2, of 4.38 Å in the bc plane, at 2.51 eV.", "By the potential alone, on structures that it relaxed and with its size corrections, joining hops into one network in the ab plane takes 0.07 eV more than its own easiest path.", "Joining hops into one network in all three directions takes 2.20 eV, by a calculation that rests partly on structures which only the potential relaxed.", "In the supercell the potential has 2.28 eV for the saddle that limits its own easiest path, and on the same structures, with no atom moved, a second potential, PET-OMat, has 2.08 eV.", "The remaining notes are on the crystal's structure and ground state.", "At its size, the gap in r²SCAN is typically 20 to 40% too narrow, by our tests, and can be under half the real one."]}, "run_times": {"this_property": ["The learned potential PET-MAD, relaxations and nudged elastic bands for a vacancy's hops, then single points of the smaller cell in PET-OMat (47 atoms, at least 18 paths, minima and saddles relaxed again with 287 atoms): 7.1 min on 16 vCPUs (Intel Xeon).", "The learned potential PET-MAD, finite-difference Hessian to precondition DFT's steps, 7 runs (47 atoms): 24 to 52 s each on 4 vCPUs (AMD EPYC), summing to 4.8 min.", "r²SCAN single point, 17 runs (47 atoms, 6 k-points, spin-polarised): 20 to 46 s each on 16 vCPUs, summing to 7.6 min.", "Together these used 4.2 vCPU-hours."]}}